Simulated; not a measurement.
{"formula": "C13H11CuN3O6", "space_group": "P-1", "property": "refractive index and optical absorption", "method": {"name": "r²SCAN+rVV10 by independent particles, moved to HSE06's gap, without excitons, local fields, phonons or spin–orbit coupling", "program": "dft", "known_error": "We have no test on magnets, and in our tests on 54 other crystals with direct gaps over 1.2 eV, it missed the refractive index measured below the gap by 3% on average."}, "notes": ["In a magnet one shift for all transitions is crude, and those within an ion's own shell, which colour many such crystals, are missing. Local fields, which are strong in a molecule or a molecular ion, would lower the index most along its bonds, and can halve the birefringence, though they hardly changed a carbonate's.", "The onsets share the error of HSE06's gap. In our tests on nine magnetic oxides of copper, HSE06's gap was always wider than the measured one, by 1.4 eV on average.", "Coordinates of k are in the reciprocal axes of the conventional cell.", "The remaining notes are on the crystal's structure and ground state.", "r²SCAN binds monovalent Cu in oxides too weakly against divalent Cu and the metal, by about 0.1 eV for each Cu atom in our test against measurement. So it makes Cu₂O unstable against CuO and Cu, though the real one is stable.", "Without a U, the gap in r²SCAN+rVV10 of a compound with moments on an open d shell can be several times too narrow.", "r²SCAN+rVV10 can choose the wrong magnetic order, or give one to a crystal that really has none."], "caution": "Some of these results are doubtful; see the notes after them.", "structure": {"cell": {"a": 6.682, "b": 7.038, "c": 14.858, "alpha": 75.37, "beta": 87.21, "gamma": 68.87}, "sites": [["Cu", "2i", 0.1018, 0.4321, 0.2312], ["C", "2i", -0.0017, 0.1841, 0.5932], ["C", "2i", 0.0781, 0.7053, 0.3396], ["C", "2i", 0.1492, 0.1571, 0.1151], ["C", "2i", 0.1746, 0.2097, 0.5446], ["C", "2i", 0.1798, 0.4529, 0.6301], ["C", "2i", 0.1932, 0.0784, 0.0375], ["C", "2i", 0.2498, 0.6087, 0.661], ["C", "2i", 0.2622, 0.709, 0.2776], ["C", "2i", 0.2597, 0.4337, 0.0469], ["C", "2i", 0.2659, 0.3472, 0.5618], ["C", "2i", 0.2692, 0.1862, 0.9595], ["C", "2i", 0.3042, 0.3671, 0.9659], ["C", "2i", 0.3122, 0.1206, 0.8733], ["O", "2i", 0.1564, 0.6624, 0.734], ["O", "2i", 0.2861, 0.6069, 0.2148], ["O", "2i", 0.3162, 0.9303, 0.7769], ["O", "2i", 0.3151, 0.1645, 0.3407], ["O", "2i", 0.3771, 0.806, 0.2882], ["O", "2i", 0.3825, 0.6762, 0.6177], ["N", "2i", 0.0159, 0.4206, 0.6769], ["N", "2i", 0.1808, 0.3318, 0.1204], ["N", "2i", 0.2653, 0.9652, 0.8631], ["H", "2i", 0.0779, 0.9198, 0.4193], ["H", "2i", 0.0852, 0.081, 0.1756], ["H", "2i", 0.1672, 0.9353, 0.0378], ["H", "2i", 0.2398, 0.1258, 0.4916], ["H", "2i", 0.2614, 0.8202, 0.7712], ["H", "2i", 0.2842, 0.5728, 0.0544], ["H", "2i", 0.3626, 0.0323, 0.3218], ["H", "2i", 0.3626, 0.4561, 0.9071], ["H", "2i", 0.4011, 0.3703, 0.5236], ["H", "2i", 0.3866, 0.2033, 0.8179], ["H", "2i", 0.4429, 0.197, 0.3479]], "relaxed_in": "r²SCAN+rVV10", "starting_structure": "a measured one from the Crystallography Open Database"}, "values": {"refractive_index_at_long_wavelengths": 1.81, "electronic_permittivity": 3.26, "refractive_index_at_589_nm": 1.86, "refractive_index_at_589_nm_by_polarisation": {"at 57° from a": 1.53, "at 36° from a": 1.91, "at 37° from c": 2.08}, "birefringence_at_long_wavelengths": 0.497, "birefringence_at_589_nm": 0.557, "abbe_number": 22, "onset_of_direct_absorption_at_1_per_μm_eV": 3.94, "onset_above_band_gap_eV": 0.29, "onset_of_direct_absorption_at_10_per_μm_eV": 4.63, "direct_absorption_at_589_nm_per_μm": 0, "efficiency_of_an_ideal_solar_cell_0.5_μm_thick_by_direct_absorption_percent": 0.2}, "ground_state": {"method": "r²SCAN+rVV10", "program": "dft", "energy_above_hull_meV_per_atom": 256, "magnetic_order": "ferromagnetic", "kind_of_order_is_decided_in_this_method": false}, "notes_on_the_results": {"notes": ["Every transition is moved up by 1.68 eV, which makes the least direct gap 3.66 eV, as in HSE06. That is also its band gap, to within 0.02 eV.", "The transition across r²SCAN+rVV10's least direct gap, at a point near k = (0.18, −0.03, 0.38), is forbidden or nearly so: its Kane energy 2|p|²/m is under 0.01 eV. The first transition at that point whose mean Kane energy is 1 eV or more lies 1.18 eV higher.", "Some polarisation reaches 1 per μm at 3.69 eV, but from 4.00 to 4.16 eV none does, and only at 4.39 eV do they all. The first polarisation lies at 24° from b and the last at 56° from b, 75° apart. In between, the strongest absorption falls back to 0.00 per μm, at 4.06 eV.", "Up to 11 eV, the mean ε₂, smoothed by 0.1 eV, has peaks of 4.2 at 5.0 eV, 3.8 at 6.3 eV, 2.6 at 7.3 eV and 1.6 at 8.9 eV.", "A weaker band lies below the main absorption, and the onset at 1 per μm may be either's.", "The remaining notes are on the crystal's structure and ground state.", "The magnetic order is undecided, since the lowest states are too close to rank with confidence."]}, "run_times": {"this_property": ["HSE06 single point with band energies (68 atoms, 12 k-points, bands at 7 k-points, spin-polarised): 69 s on 32 vCPUs (Intel Xeon).", "r²SCAN+rVV10 single point with independent-particle optics (68 atoms, 72 k-points, 291 bands, k·p interpolation between the k-points, spin-polarised): 3.9 min on 16 vCPUs (Intel Xeon).", "r²SCAN+rVV10 single point with independent-particle optics (68 atoms, 72 k-points, 1 k-point for the optics, 87 empty bands, spin-polarised): 5.2 min on 16 vCPUs (Intel Xeon).", "Together these used 3.0 vCPU-hours."]}}